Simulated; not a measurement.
{"formula": "CaAuGa5", "space_group": "P4/mmm", "property": "Bader charges", "method": {"name": "r²SCAN, with Bader's analysis of the density", "program": "our DFT code", "known_error": "In our tests on over 100 crystals, our DFT code's and VASP's mean charges of an element differed by 0.01 e in the median, and by about 0.3 e at most, in perchlorates, where our DFT code's match a calculation with all the electrons."}, "notes": ["Sites are numbered by element in the order of the structure's list, and are given only where an element's atoms differ by 0.05 e or more.", "A Bader charge is not an oxidation state: in a salt it's usually smaller, and in an alloy it also counts how the atoms share the space.", "Our own script averages the atoms' charges, and gives any maximum of the density on a bond between two like atoms of a non-metal or metalloid to those atoms.", "Electrons between the atoms, as in an electride, count as an atom's unless the density has a maximum there.", "The values leave out spin–orbit coupling."], "structure": {"cell": {"a": 4.45, "c": 6.867}, "sites": [["Ca", "1a", 0, 0, 0], ["Au", "1b", 0, 0, 0.5], ["Ga", "1c", 0.5, 0.5, 0], ["Ga", "4i", 0, 0.5, 0.2893]], "relaxed_in": "r²SCAN", "starting_structure": "a calculated one from the Alexandria database"}, "values": {"mean_charges_e": {"Ca": 1.27, "Au": -1.17, "Ga": -0.02}, "charges_of_unlike_sites_e": {"Ga1": -0.34, "Ga2": 0.06}, "mean_basin_volumes_Å3": {"Ca": 12.8, "Au": 24.1, "Ga": 19.8}}, "ground_state": {"method": "r²SCAN", "program": "our DFT code", "energy_above_hull_meV_per_atom": 142, "magnetic_order": "none"}, "run_times": {"this_property": ["Our DFT code, r²SCAN single point with Bader charges (7 atoms, 640 k-points): 21 s on 4 vCPUs (Intel Xeon)."]}}